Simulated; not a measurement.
{"formula": "Ag6AuGa", "space_group": "P4/mmm", "property": "plasma frequency and Fermi velocity", "method": {"name": "r²SCAN", "program": "The DFT code and BoltzTraP2 26.3.1", "known_error": "In our tests on 28 metals, its plasma frequencies missed the measured ones by 13% in the median and were mostly too high, most of all in the magnets Fe and FeSn, at 1.7 and 2.6 times the measured."}, "notes": ["BoltzTraP2 interpolated the bands from 2382 irreducible k-points. The sums over the Fermi surface are at 300 K, without spin–orbit coupling. The plasma frequency is Drude's, unscreened. All electrons are taken to have one mean free path λ, which isn't calculated. Correlations that make electrons heavier are left out."], "values": {"plasma_frequency_eV": 6.89, "rms_fermi_velocity_1e5_m_per_s": 11.4, "resistivity_times_mean_free_path_1e-16_ohm_m2": 12.1, "lowest_plasma_frequency_eV": 6.63, "highest_plasma_frequency_eV": 7.39, "resistivity_times_mean_free_path_along_best_axis_1e-16_ohm_m2": 10.8, "resistivity_times_mean_free_path_along_worst_axis_1e-16_ohm_m2": 12.9}, "structure": {"cell": {"a": 5.838, "c": 4.024}, "sites": [["Ag", "2e", 0, 0.5, 0.5], ["Ag", "4j", 0.2531, 0.2531, 0], ["Au", "1b", 0, 0, 0.5], ["Ga", "1d", 0.5, 0.5, 0.5]], "relaxed_in": "r²SCAN", "starting_structure": "a calculated one from the Alexandria database"}, "ground_state": {"method": "r²SCAN", "program": "dft", "energy_above_hull_meV_per_atom": 39, "magnetic_order": "none"}, "notes_on_the_results": {"notes": ["The plasma frequency is 6.63 eV in the ab plane and 7.39 along c, with a root mean square of 6.89. On their own k-mesh, these sums have 0.24 states per eV and atom at the Fermi level.", "The resistivity times λ is 12.9 × 10⁻¹⁶ Ω m² in the ab plane and 10.8 along c, with a harmonic mean of 12.1."]}, "run_times": {"this_property": ["r²SCAN single point with band energies, 2 runs (8 atoms, 320 k-points): 19 s (bands at 69 k-points) and 25 s (bands at 150 k-points) on 4 vCPUs (AMD EPYC).", "r²SCAN single point with band energies, 9 runs (8 atoms, 320 k-points): from 10 s (bands at 357 k-points) to 16 s (bands at 794 k-points) on 16 vCPUs (AMD EPYC), summing to 2.0 min.", "BoltzTraP2, band interpolation and Boltzmann transport, 5 runs (8 atoms, 5 bands): from 8 s (69 irreducible k-points) to 48 s (2,382 irreducible k-points) on 4 vCPUs (AMD EPYC), summing to 86 s.", "Together these used 41 vCPU-minutes."]}}